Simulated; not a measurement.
{"formula": "KNaPrTaO5", "space_group": "P4/nmm", "property": "band gap", "method": {"name": "HSE06, without phonons or spin–orbit coupling, but for the values that name the coupling", "program": "our DFT code"}, "notes": ["Real 4f levels can lie within the gap, and absorb light below it.", "The remaining notes are on the crystal's structure and ground state.", "Pr is calculated as trivalent, with its 4f electrons held in the core, so their moment and levels are left out. Its PAW file is pslibrary's, regenerated with an added f projector that was set by agreement with VASP.", "The ground state's values with spin–orbit coupling are our DFT code's without it, plus the changes that VASP finds in r²SCAN, since our DFT code can't add it with our PAW files that hold 4f electrons in the core."], "caution": "Some of these results are doubtful; see the notes after them.", "structure": {"origin_choice": 2, "cell": {"a": 5.771, "c": 8.261}, "sites": [["K", "2a", 0.75, 0.25, 0], ["Na", "2c", 0.25, 0.25, 0.2406], ["Pr", "2b", 0.75, 0.25, 0.5], ["Ta", "2c", 0.25, 0.25, 0.7447], ["O", "2c", 0.25, 0.25, 0.9672], ["O", "8j", 0.0209, 0.0209, 0.6745]], "relaxed_in": "r²SCAN", "starting_structure": "a calculated one from the Materials Project"}, "values": {"band_gap_eV": 4.91, "gap_type": "direct", "valence_top_at": "Z", "conduction_bottom_at": "Z", "least_direct_gap_eV": 4.91, "band_gap_with_spin_orbit_eV": 4.91, "least_direct_gap_with_spin_orbit_eV": 4.91}, "ground_state": {"method": "r²SCAN", "program": "our DFT code", "energy_above_hull_meV_per_atom": 0, "band_gap_eV": 3.86, "band_gap_with_spin_orbit_eV": 3.86, "magnetic_order_without_4f_moments": "none"}, "notes_on_the_results": {"notes": ["The valence bands are as high at Γ, to within 0.01 eV.", "Spin–orbit coupling doesn't change the gap in VASP's r²SCAN on this structure, and so is taken not to change HSE06's. That is only an estimate. The least direct gap with it is estimated in the same way. The coupling can't be added in our DFT code, since our PAW files with 4f electrons in the core are only scalar-relativistic."], "on_the_method": {"known_error": "In our tests on 35 oxides of early transition metals to which it gave over 4 eV, HSE06's gap was always wider than the measured one, mostly an edge of absorption, by 1.0 eV on average."}}, "run_times": {"this_property": ["Our DFT code, HSE06 single point (18 atoms, 32 k-points): 45 s on 16 vCPUs (AMD EPYC)."]}}